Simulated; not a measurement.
{"formula": "Cs4RbZn3F12", "space_group": "Im-3m", "property": "band gap", "method": {"name": "HSE06, without phonons or spin–orbit coupling", "program": "dft", "known_error": "In our tests HSE06 and r²SCAN disagreed on which magnets are half-metals, as on Co₂MnSi and Co₂FeSi, and we have no test of one spin's gap against measurement."}, "notes": ["HSE06 exaggerates a metal's splitting of the spins, and can make a half-metal of one that really has no such gap, or no moments.", "The calculation keeps the crystal's symmetry, so it could miss a gap that needs orbitals or charges to order, or atoms to pair.", "The remaining notes are on the crystal's structure and ground state.", "Without a U, r²SCAN can turn an insulating oxide or halide with moments into a metal.", "r²SCAN can give a metal moments that are too large, or that the real one lacks, and can choose the wrong order."], "caution": "The crystal's structure or ground state is in some doubt; see the notes after the results.", "structure": {"cell": {"a": 8.82}, "sites": [["Cs", "8c", 0.25, 0.25, 0.25], ["Rb", "2a", 0, 0, 0], ["Zn", "6b", 0, 0.5, 0.5], ["F", "12d", 0.25, 0, 0.5], ["F", "12e", 0.2918, 0, 0]], "relaxed_in": "r²SCAN", "starting_structure": "a calculated one from the Alexandria database"}, "values": {"band_gap_eV": 0.0, "gap_of_one_spin_eV": 7.7}, "ground_state": {"method": "r²SCAN", "program": "dft", "energy_above_hull_meV_per_atom": 26, "band_gap_eV": 0.0, "magnetic_order": "ferromagnetic", "kind_of_order_is_decided_in_this_method": false}, "notes_on_the_results": {"notes": ["It is a half-metal in HSE06: the majority spin has a gap of 7.70 eV, with the Fermi level about 0.7 eV above the gap's lower edge.", "In r²SCAN it is a half-metal too.", "The remaining notes are on the crystal's structure and ground state.", "The ground state's Fermi level lies about 0.2 eV below a gap of about 5.8 eV, with 1 hole between them for every 20 atoms. A functional without exact exchange, or a high symmetry, can spread out a carrier that the real crystal traps."]}, "run_times": {"this_property": ["HSE06 single point with band energies (20 atoms, 4×4×4 k-mesh, bands at 4 k-points, spin-polarised): 35 s on 16 vCPUs (AMD EPYC)."]}}